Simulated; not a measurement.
{"formula": "Ba8Sb5Cl", "space_group": "I-4", "property": "relaxed structure and formation energy", "method": {"name": "r²SCAN+rVV10", "program": "dft"}, "notes": ["A learned potential took the relaxation's first steps, and DFT finished it. No distortion of lower symmetry was looked for, except any that an order of spins or orbitals brings, so the crystal may be unstable against one.", "The values with spin–orbit coupling rest on a further run, with no atom moved. All the others leave it out.", "The hull is built from a list of measured and predicted phases of these elements, in the same method. Most of those were relaxed by a learned potential and then loosely by DFT, which in a few left the potential's cell as it was.", "A label such as Ba1 counts that element's sites, in the structure's order.", "The formation energy is relative to bcc Ba, rhombohedral Sb and Cl₂ molecules.", "Our list of phases has no other structure of this formula, so none was compared.", "Without spin–orbit coupling, a narrow gap in r²SCAN+rVV10 of a compound of Sb, Te, Hg or Tl can be too wide as well as too narrow.", "With spin–orbit coupling a gap in r²SCAN+rVV10 is usually too narrow, so it needn't be nearer the real one than the gap without."], "values": {"formation_energy_eV_per_atom": -1.515, "energy_above_hull_meV_per_atom": 17, "cohesive_energy_eV_per_atom": 3.88, "band_gap_eV": 1.16, "gap_is_direct": true, "least_direct_gap_eV": 1.16, "density_g_per_cm3": 5.16, "volume_Å3_per_atom": 40.09, "magnetic_order": "none", "formation_energy_with_spin_orbit_eV_per_atom": -1.517, "band_gap_with_spin_orbit_eV": 1.01, "least_direct_gap_with_spin_orbit_eV": 1.01, "dimensions_of_bonding": 3, "is_polar": false, "nearest_neighbours_Å": {"Ba–Sb": 3.41, "Ba–Cl": 3.47}, "neighbours": {"Ba1": "5 Sb at 3.46 to 3.74 Å, 1 Cl at 3.47 Å and 3 Ba (1 at 3.92, 1 at 3.97 and 1 at 4.08 Å)", "Ba2": "5 Sb at 3.41 to 3.76 Å, 1 Cl at 3.87 Å and 3 Ba (1 at 3.92 and 2 at 4.08 Å)", "Sb1": "8 Ba (4 at 3.45 and 4 at 3.72 Å)", "Sb2": "8 Ba at 3.41 to 3.76 Å", "Cl": "8 Ba (4 at 3.47 and 4 at 3.87 Å)"}, "lowest_mixture_of_other_formulas": [{"formula": "Ba5Sb3Cl", "space_group": "P6_3/mcm", "share_of_atoms": 0.643, "formation_energy_eV_per_atom": -1.661, "structure_is_by_analogy": true}, {"formula": "Ba3Sb2", "space_group": "Pnma", "share_of_atoms": 0.357, "formation_energy_eV_per_atom": -1.299, "structure_is_from": "our own calculations"}], "energy_above_that_mixture_meV_per_atom": 17}, "structure": {"cell": {"a": 10.369, "c": 10.441}, "sites": [["Ba", "8g", 0.0727, 0.1771, 0.301], ["Ba", "8g", 0.074, 0.3175, 0.9357], ["Sb", "2a", 0, 0, 0], ["Sb", "8g", 0.1279, 0.2482, 0.6206], ["Cl", "2c", 0, 0.5, 0.25]], "relaxed_in": "r²SCAN+rVV10", "before_relaxation": {"source": "a calculated one from the Alexandria database", "space_group": "I-4", "cell": {"a": 10.504, "c": 10.62}, "sites": [["Ba", "8g", 0.0702, 0.1796, 0.3031], ["Ba", "8g", 0.0724, 0.3142, 0.9314], ["Sb", "2a", 0, 0, 0], ["Sb", "8g", 0.128, 0.2481, 0.6196], ["Cl", "2c", 0, 0.5, 0.25]]}}, "notes_on_the_results": {"notes": ["The relaxed crystal is itself among the listed phases, one from Alexandria.", "No moments survive from a start with parallel spins.", "The band gap is direct, at Γ."], "on_the_method": {"known_error": "On compounds with a large volume per atom in our tests, it missed measured formation enthalpies by 0.06 eV per atom and volumes by 1.7% on average. Its competing phases and elements may have used any of our builds. Put on one zero, their energies agreed within 0.13 meV per atom in nine of ten, but about one magnetic run in fifty ended in another state."}}, "run_times": {"relaxation_and_ground_state": ["The learned potential PET-MAD, first guess at the structure, which DFT may not use (14 atoms): 10 s on 4 vCPUs (Intel Xeon).", "r²SCAN+rVV10 single point, 2 runs (14 atoms): 20 s (16 k-points) and 62 s (3×3×3 k-mesh, spin-polarised) on 4 vCPUs (Intel Xeon).", "r²SCAN+rVV10 relaxation, 2 runs (14 atoms): 12 s (3×3×3 k-mesh, 5 steps) and 14 s (4×4×4 k-mesh, 2 steps) on 16 vCPUs (Intel Xeon).", "r²SCAN+rVV10 single point with band energies (14 atoms, 3×3×3 k-mesh, bands at 27 k-points): 9 s on 16 vCPUs (AMD EPYC).", "r²SCAN+rVV10 single point with band energies (14 atoms, 3×3×3 k-mesh, bands at 3 k-points): 23 s on 4 vCPUs (Intel Xeon).", "r²SCAN+rVV10+SOC single point with band energies, 2 runs (14 atoms, 16 k-points): 15 s (with a search for the band edges over many further k-points) and 17 s (bands at 7 k-points) on 16 vCPUs (AMD EPYC).", "Together these used 26 vCPU-minutes."]}}